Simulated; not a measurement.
{"formula": "Pd2Ag5Ga", "space_group": "Pbam", "property": "electric field gradients and quadrupole couplings", "method": {"name": "r²SCAN", "program": "our DFT code", "known_error": "In our tests on 74 crystals, 83 quadrupole couplings of various elements lay typically 10% from the measured ones, and within 25% four times in five, though small ones can be far off."}, "notes": ["The gradients are for atoms at rest. Vzz is the tensor's principal value of largest size. A coupling is the size of eQVzz/h, for the isotope's tabulated quadrupole moment Q (Stone, IAEA, INDC(NDS)-0833, 2021). A site's number counts its element's sites in the structure's order.", "The gradient at Pd is what is left of large parts that cancel. In our repeats of gradients over 0.3 × 10²¹ V/m² that passed our other checks, our DFT code's and VASP's sizes differed by over a quarter at 3 of 36 sites of Pd and 12 of 55 of Pt."], "caution": "Some of these results are doubtful; see the notes after them.", "structure": {"cell": {"a": 5.726, "b": 11.39, "c": 4.005}, "sites": [["Pd", "4g", 0.189, 0.3943, 0], ["Ag", "2b", 0, 0, 0.5], ["Ag", "4g", 0.1967, 0.1361, 0], ["Ag", "4h", 0.0572, 0.7496, 0.5], ["Ga", "2d", 0, 0.5, 0.5]], "relaxed_in": "r²SCAN", "starting_structure": "a guess, made by putting other elements into a known structure and scaling its cell"}, "values": {"sites": {"Pd": {"Vzz_1e21_V_per_m2": 4.16, "asymmetry": 0.58, "isotope": "105Pd", "quadrupole_coupling_size_MHz": 66.4, "highest_NQR_line_MHz": 18.8}, "Ag1": {"Vzz_1e21_V_per_m2": 4.59, "asymmetry": 0.24}, "Ag2": {"Vzz_1e21_V_per_m2": 4.05, "asymmetry": 0.07}, "Ag3": {"Vzz_1e21_V_per_m2": 2.74, "asymmetry": 0.29}, "Ga": {"Vzz_1e21_V_per_m2": 7.91, "asymmetry": 0.52, "Vzz_axis": "at 90° to its shortest bond (to Pd)", "isotope": "69Ga", "quadrupole_coupling_size_MHz": 32.7, "highest_NQR_line_MHz": 17.1}}}, "ground_state": {"method": "r²SCAN", "program": "our DFT code", "energy_above_hull_meV_per_atom": 73, "magnetic_order": "none"}, "notes_on_the_results": {"notes": ["By Löwdin's projections, Ga's p orbital along the axis of Vzz holds 0.78 electrons, and the two across it 0.83 each on average. These counts move charge from anions to cations, so they compare only between sites with like neighbours, and to about 0.03 electron. In our tests an imbalance of under 0.2 electron followed the gradient poorly.", "At Pd, Ag1, Ag2 and Ag3, a coarser mesh of k-points may change the gradient by up to a quarter, or by 0.04 × 10²¹ V/m² where it is small."]}, "run_times": {"this_property": ["Our DFT code, r²SCAN single point with electric field gradients, 2 runs (16 atoms): 25 s (324 k-points) and 62 s (704 k-points) on 16 vCPUs (Intel Xeon).", "Our DFT code, r²SCAN single point (16 atoms, 324 k-points): 28 s on 16 vCPUs (Intel Xeon).", "Together these used 31 vCPU-minutes."]}}